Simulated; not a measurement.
{"formula": "TlPuBr6", "space_group": "R-3", "property": "Bader charges", "method": {"name": "r²SCAN+rVV10, with Bader's analysis of the density", "program": "our DFT code", "known_error": "In our tests on over 100 crystals, our DFT code's and VASP's mean charges of an element differed by 0.01 e in the median, and by about 0.3 e at most, in perchlorates, where our DFT code's match a calculation with all the electrons."}, "notes": ["A Bader charge is not an oxidation state: in a salt it's usually smaller, and in an alloy it also counts how the atoms share the space.", "Our own script averages the atoms' charges, and gives any maximum of the density on a bond between two like atoms of a non-metal or metalloid to those atoms.", "The values leave out spin–orbit coupling.", "The remaining notes are on the crystal's structure and ground state.", "A partly filled 5f shell has several states in r²SCAN, and a calculation can end in one that is up to 0.1 eV per atom above the lowest, with another gap and another ranking of the magnetic orders. An order of the 5f electrons can distort a crystal far more here than it really does: in our tests it strained a cubic one by 3.5%.", "r²SCAN puts the filled 5f levels of plutonium too high and the empty ones too low, so the real gap may be much wider than r²SCAN's, as it was by 1.5 to 2 eV in our tests of three dioxides.", "r²SCAN+rVV10 can choose the wrong magnetic order, or give one to a crystal that really has none."], "caution": "The crystal's structure or ground state is in some doubt; see the notes after the results.", "structure": {"cell": {"a": 10.091, "c": 8.937}, "sites": [["Tl", "3a", 0, 0, 0], ["Pu", "3b", 0, 0, 0.5], ["Br", "18f", 0.0542, 0.2351, 0.6779]], "relaxed_in": "r²SCAN+rVV10", "starting_structure": "a calculated one from the Alexandria database"}, "values": {"mean_charges_e": {"Tl": 0.78, "Pu": 2.04, "Br": -0.47}, "mean_basin_volumes_Å3": {"Tl": 33.5, "Pu": 17.9, "Br": 35.2}}, "ground_state": {"method": "r²SCAN+rVV10", "program": "our DFT code", "energy_above_hull_meV_per_atom": 86, "magnetic_order": "antiferromagnetic", "kind_of_order_is_decided_in_this_method": false}, "notes_on_the_results": {"notes": ["The remaining notes are on the crystal's structure and ground state.", "The crystal's relaxation began in space group C2/m with 8 atoms in the primitive cell, and didn't keep that symmetry, though it ended within 0.03 Å of some that it had lacked.", "The ground state's moments on plutonium are the spins alone, without the orbital moments that spin–orbit coupling brings. The real moments on plutonium, and their order, may be quite different, or they may vanish.", "The magnetic order is undecided, since the lowest states are too close to rank with confidence.", "The gap depends on the order: in r²SCAN+rVV10 and on the same k-points, another state, with a net moment of 3.0 μB per formula unit, has a gap that is 0.05 eV narrower."]}, "run_times": {"this_property": ["Our DFT code, r²SCAN+rVV10 single point with Bader charges (16 atoms, 80 k-points, spin-polarised): 2.5 min on 16 vCPUs (Intel Xeon)."]}}